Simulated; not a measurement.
{"formula": "K2Mn3O7", "space_group": "P-1", "property": "relaxed structure and formation energy", "method": {"name": "r²SCAN+U (U = 1.7 eV on Mn)", "program": "dft", "known_error": "On oxides and halides with a U in our tests, it missed measured formation enthalpies by 0.03 eV per atom and volumes by 1% on average. Its competing phases and elements may have used any of our builds. Put on one zero, their energies agreed within 0.13 meV per atom in nine of ten, but about one magnetic run in fifty ended in another state."}, "notes": ["A learned potential took the relaxation's first steps, and DFT finished it. No distortion of lower symmetry was looked for, except any that an order of spins or orbitals brings, so the crystal may be unstable against one.", "The hull is built from a list of measured and predicted phases of these elements, in the same method. Most of those were relaxed by a learned potential and then loosely by DFT, which in a few left the potential's cell as it was.", "The energies of the metals with a U, and of O₂, F₂ and Cl₂, each have a shift that is fitted to measured formation enthalpies.", "A label such as K1 counts that element's sites, in the structure's order.", "The formation energy is relative to bcc K, Mn's fitted energy and O₂'s fitted energy.", "Our list of phases has no other structure of this formula, so none was compared.", "In our tests on oxides, the gap in r²SCAN with a U missed measured ones by 0.5 eV on average, and was about as often too wide as too narrow.", "r²SCAN+U can choose the wrong magnetic order, or give one to a crystal that really has none."], "caution": "Some of these results are doubtful; see the notes after them.", "values": {"formation_energy_eV_per_atom": -1.941, "energy_above_hull_meV_per_atom": 0, "band_gap_eV": 2.07, "gap_is_direct": false, "least_direct_gap_eV": 2.1, "density_g_per_cm3": 3.77, "volume_Å3_per_atom": 13.02, "magnetic_order": "ferromagnetic", "kind_of_order_is_decided_in_this_method": false, "net_moment_μB_per_formula_unit": 9.0, "dimensions_of_bonding": 3, "is_polar": false, "nearest_neighbours_Å": {"Mn–O": 1.83, "K–O": 2.53}, "neighbours": {"K1": "6 O at 2.53 to 2.94 Å", "K2": "6 O at 2.57 to 3.04 Å", "Mn1, Mn2 and Mn3": "6 O at 1.83 to 2.03 Å [MnO₆ octahedron, uneven bonds, angles 81 to 99°]", "O1, O2 and O5": "2 Mn at 1.83 to 1.87 Å (99 to 100° apart) and 2 K at 2.57 to 2.75 Å", "O3 and O7": "3 Mn at 1.89 to 2.03 Å and 1 K at 2.53 Å", "O4": "3 Mn (2 at 1.95 and 1 at 1.97 Å) and 2 K at 2.71 and 3.04 Å", "O6": "3 Mn (1 at 1.91, 1 at 1.94 and 1 at 2.02 Å) and 2 K at 2.86 and 2.94 Å"}, "shortest_distances_of_other_pairs_Å": {"Mn–Mn": 2.82, "K–Mn": 3.22, "K–K": 3.25}, "lowest_mixture_of_other_formulas": [{"formula": "KMn6O12", "space_group": "C2/m", "share_of_atoms": 0.396, "formation_energy_eV_per_atom": -1.947, "structure_is_from": "the Materials Project"}, {"formula": "K3MnO4", "space_group": "Pnma", "share_of_atoms": 0.333, "formation_energy_eV_per_atom": -1.818, "structure_is_by_analogy": true}, {"formula": "KMn4O8", "space_group": "I4/m", "share_of_atoms": 0.271, "formation_energy_eV_per_atom": -1.964, "structure_is_from": "the Materials Project"}], "energy_above_that_mixture_meV_per_atom": -33}, "structure": {"cell": {"a": 7.044, "b": 7.626, "c": 7.59, "alpha": 109.89, "beta": 99.71, "gamma": 117.62}, "sites": [["K", "2i", 0.1888, 0.1954, 0.3928], ["K", "2i", 0.2491, 0.2941, -0.027], ["Mn", "2i", 0.1406, 0.6425, 0.4201], ["Mn", "2i", 0.2792, 0.7805, 0.8588], ["Mn", "2i", 0.4231, 0.9192, 0.2786], ["O", "2i", 0.0352, 0.3697, 0.2005], ["O", "2i", 0.1241, 0.7911, 0.2784], ["O", "2i", 0.1823, 0.5246, 0.614], ["O", "2i", 0.2496, 0.9067, 0.6788], ["O", "2i", 0.3562, 0.6897, 0.041], ["O", "2i", 0.3844, 0.0462, 0.1082], ["O", "2i", 0.4584, 0.8009, 0.4582]], "relaxed_in": "r²SCAN+U (U = 1.7 eV on Mn)", "before_relaxation": {"source": "a guess, made by putting other elements into another crystal's structure, and relaxing or resizing it with learned potentials", "space_group": "P-1", "cell": {"a": 7.32, "b": 7.405, "c": 7.574, "alpha": 102.43, "beta": 107.63, "gamma": 117.65}, "sites": [["K", "2i", 0.1785, 0.1852, 0.452], ["K", "2i", 0.2554, 0.3103, 0.0283], ["Mn", "2i", 0.1396, 0.6409, 0.4194], ["Mn", "2i", 0.2802, 0.7824, 0.8593], ["Mn", "2i", 0.422, 0.9215, 0.28], ["O", "2i", 0.0346, 0.3697, 0.2229], ["O", "2i", 0.1244, 0.7921, 0.2576], ["O", "2i", 0.1829, 0.5255, 0.6352], ["O", "2i", 0.25, 0.9047, 0.6557], ["O", "2i", 0.3609, 0.6961, 0.0645], ["O", "2i", 0.3866, 0.0447, 0.0876], ["O", "2i", 0.457, 0.801, 0.4796]]}}, "notes_on_the_results": {"notes": ["The crystal's relaxation moved far from the starting structure.", "Through its 6 O, each Mn shares edges with 5 Mn. That count leaves out K.", "The magnetic order is undecided, since the lowest states are too close to rank with confidence.", "The gap depends on the order: in r²SCAN+U and on the same k-points, another state, with opposed spins and no net moment, has a gap that is 0.21 eV wider.", "Occupations of the d shells' natural orbitals, out of 1 for each spin, with U = 1.7 eV on Mn: Mn1, majority 0.99 × 3, 0.51, 0.49 and minority 0.32 × 2, 0.16, 0.11, 0.10; Mn2, majority 0.99 × 3, 0.51, 0.49 and minority 0.32 × 2, 0.16, 0.11, 0.10; Mn3, majority 0.99 × 3, 0.51, 0.49 and minority 0.32 × 2, 0.16, 0.11, 0.10.", "The band gap is indirect, from the zone-boundary point k = (0, 0.5, 0) to a point near k = (0.14, −0.42, 0.42). Both edges of the gap belong to the majority spin. The least direct gap within one spin lies at a point near k = (0.11, −0.44, 0.47). Here k is in the reciprocal axes of the conventional cell."]}, "run_times": {"relaxation_and_ground_state": ["The learned potential PET-OMat, first guess at the structure, which DFT may not use (24 atoms): 15 s on 4 vCPUs (AMD EPYC).", "r²SCAN+U single point, 59 runs (spin-polarised): from 7 s (24 atoms, 36 k-points, light settings) to 82 s (48 atoms, 90 k-points) on 16 vCPUs, summing to 19 min.", "r²SCAN+U single point (24 atoms, 36 k-points, light settings): 19 s on 4 vCPUs (Intel Xeon).", "r²SCAN+U relaxation, 7 runs (spin-polarised): from 17 s (24 atoms, 36 k-points, 4 steps) to 54 s (48 atoms, 18 k-points, 4 steps) on 16 vCPUs, summing to 3.2 min.", "r²SCAN+U single point with band energies, 3 runs (24 atoms, 180 k-points, spin-polarised): from 59 s (bands at 45 k-points) to 92 s (bands at 127 k-points) on 16 vCPUs (Intel Xeon), summing to 3.7 min.", "Together these used 7.0 vCPU-hours."]}}